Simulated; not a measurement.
{"formula": "LaCrO4(OH)", "space_group": "P2_1/c", "property": "dielectric response", "method": {"name": "r²SCAN perturbation theory, at 0 K", "program": "dft", "known_error": "In our tests against measurements, in r²SCAN, electronic permittivities under 5, in transition metals' compounds, were typically 10% off (4 crystals), and static ones under 20 were 4% off (85, mostly measured at room temperature), but no tested crystal was molecular or hydrogen-bonded."}, "notes": ["Harmonic stretches of bonds to H lie several per cent above the real ones.", "Any group that turns in the real crystal, and would add to the static permittivity, is held here in one orientation.", "The indices and the reflectance, at normal incidence, hold well below the gap and above the vibrations, and the polarisability is by Clausius and Mossotti's relation. A single permittivity is a mean over directions, and the single index and the reflectance follow from the mean electronic permittivity. The principal indices are listed lowest first, and the birefringence is their spread.", "Tensors have x along a and y in the plane of a and b, and a Born tensor is that of the atom at its site's listed position, with a row for each direction of the field. An element's sites are numbered in the structure's order.", "The listed frequencies are harmonic, at Γ and transverse, with each degenerate set given once. Stability away from Γ wasn't calculated.", "The remaining notes are on the crystal's structure and ground state.", "In a chromate or an alkali metal's vanadate, the gap in r²SCAN can be too wide, as four were by 15 to 23% in our tests."], "values": {"static_permittivity": 12.5, "electronic_permittivity": 3.88, "ionic_permittivity": 8.65, "refractive_index": 1.97, "principal_refractive_indices": [1.956, 1.968, 1.987], "birefringence": 0.031, "reflectance_below_the_gap": 0.107, "electronic_polarisability_Å3_per_formula_unit": 12.3, "static_permittivity_tensor": [[14.3, 0, -0.1], [0, 11.0, 0], [-0.1, 0, 12.3]], "electronic_permittivity_tensor": [[3.85, 0, -0.02], [0, 3.95, 0], [-0.02, 0, 3.85]], "born_charges_e": [{"site": "La", "mean": 4.74, "tensor": [[4.6, -0.17, 0], [0.2, 4.92, -0.02], [0.03, -0.06, 4.69]]}, {"site": "Cr", "mean": 3.49, "tensor": [[3.41, 0.15, -0.04], [-0.1, 3.77, -0.06], [-0.1, -0.08, 3.3]]}, {"site": "O1", "mean": -1.91, "tensor": [[-2.32, -1.38, 0.59], [-1.37, -1.95, 0.18], [0.56, 0.33, -1.45]]}, {"site": "O2", "mean": -1.81, "tensor": [[-2.23, -0.16, 0.14], [-0.08, -1.39, -0.31], [0.3, -0.29, -1.81]]}, {"site": "O3", "mean": -1.75, "tensor": [[-0.84, -1.05, -0.25], [-0.93, -3.69, -0.61], [-0.28, -0.72, -0.72]]}, {"site": "O4", "mean": -1.47, "tensor": [[-1.64, -0.08, -1.37], [0.08, -0.67, 0.04], [-1.35, -0.15, -2.09]]}, {"site": "O5", "mean": -1.66, "tensor": [[-1.38, 0.74, 0.93], [0.71, -1.31, -0.83], [0.89, -0.89, -2.3]]}, {"site": "H", "mean": 0.37, "tensor": [[0.41, 0.04, 0.02], [0.12, 0.33, 0.07], [-0.04, 0.13, 0.37]]}], "infrared_active_frequencies_cm-1": [26, 59, 98, 106, 112, 117, 121, 133, 135, 150, 159, 173, 178, 186, 191, 234, 234, 288, 299, 314, 318, 356, 357, 379, 386, 390, 392, 400, 402, 416, 419, 636, 652, 754, 754, 818, 839, 919, 925, 932, 952, 983, 998, 3716, 3716], "permittivity_that_each_adds": [0.02, 0.0, 0.05, 0.45, 0.86, 0.08, 1.12, 0.04, 1.91, 0.01, 0.08, 1.23, 0.18, 0.31, 0.21, 0.0, 0.46, 0.22, 0.27, 0.03, 0.06, 0.0, 0.01, 0.0, 0.0, 0.03, 0.0, 0.01, 0.0, 0.01, 0.03, 0.12, 0.03, 0.01, 0.15, 0.1, 0.14, 0.04, 0.07, 0.09, 0.11, 0.06, 0.02, 0.0, 0.0], "other_optical_frequencies_cm-1": [79, 84, 84, 98, 98, 100, 105, 112, 118, 120, 130, 139, 155, 167, 180, 181, 184, 191, 224, 230, 290, 291, 332, 332, 349, 353, 373, 382, 382, 390, 395, 401, 412, 413, 640, 665, 762, 763, 845, 848, 920, 925, 937, 974, 978, 1038, 3717, 3718], "highest_polar_longitudinal_frequency_cm-1": 3718}, "structure": {"cell": {"a": 4.729, "b": 13.181, "c": 7.228, "beta": 111.58}, "sites": [["La", "4e", 0.1664, 0.058, 0.2999], ["Cr", "4e", 0.4092, 0.1478, 0.8823], ["O", "4e", 0.1834, 0.0692, 0.9482], ["O", "4e", 0.2302, 0.5812, 0.0515], ["O", "4e", 0.2505, 0.2417, 0.3198], ["O", "4e", 0.2752, 0.6615, 0.4319], ["O", "4e", 0.472, 0.0962, 0.6943], ["H", "4e", 0.2176, 0.6486, -0.0043]], "relaxed_in": "r²SCAN", "starting_structure": "a measured one from the Crystallography Open Database"}, "ground_state": {"method": "r²SCAN", "program": "dft", "energy_above_hull_meV_per_atom": 0, "magnetic_order": "none"}, "notes_on_the_results": {"notes": ["Of the 8.65 that the ions add to the mean permittivity, 1.91 comes from the vibration at 135 cm⁻¹ (kinetic energy 43% La, 36% O and 21% Cr), 1.23 from that at 173 cm⁻¹ (50% O, 29% La and 20% Cr) and 1.12 from that at 121 cm⁻¹ (60% O, 29% La and 11% Cr). The lowest vibration that adds 0.1 or more is at 106 cm⁻¹ (54% La and 36% O), and adds 0.45. The polar vibrations' mean frequency, weighted by what each adds and taken over inverse squares, is 150 cm⁻¹. That leaves out those under 106 cm⁻¹, which together add only 0.07.", "The lowest optical vibration's kinetic energy is 50% La, 29% O and 20% Cr, and the highest one's 94% H.", "The structure's symmetry forbids piezoelectricity."]}, "run_times": {"this_property": ["r²SCAN DFPT Γ-point phonons, permittivity and Born charges with their ground state (32 atoms, 40 k-points, further k-points of its own for the field's response): 8 s on one H100 GPU."]}}